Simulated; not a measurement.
{"formula": "Sc2MgNi2", "space_group": "Immm", "property": "Bader charges", "method": {"name": "r²SCAN, with Bader's analysis of the density", "program": "our DFT code", "known_error": "In our tests on over 100 crystals, our DFT code's and VASP's mean charges of an element differed by 0.01 e in the median, and by about 0.3 e at most, in perchlorates, where our DFT code's match a calculation with all the electrons."}, "notes": ["A Bader charge is not an oxidation state: in a salt it's usually smaller, and in an alloy it also counts how the atoms share the space.", "Our own script averages the atoms' charges, and gives any maximum of the density on a bond between two like atoms of a non-metal or metalloid to those atoms.", "Electrons between the atoms, as in an electride, count as an atom's unless the density has a maximum there."], "caution": "The crystal's structure or ground state is in some doubt; see the notes after the results.", "structure": {"cell": {"a": 4.227, "b": 5.359, "c": 7.477}, "sites": [["Sc", "4i", 0, 0, 0.2932], ["Mg", "2b", 0, 0.5, 0.5], ["Ni", "4g", 0, 0.2834, 0]], "relaxed_in": "r²SCAN", "starting_structure": "a calculated one from the Alexandria database"}, "values": {"mean_charges_e": {"Sc": 1.42, "Mg": 1.4, "Ni": -2.12}, "mean_basin_volumes_Å3": {"Sc": 12.4, "Mg": 6.9, "Ni": 26.5}}, "ground_state": {"method": "r²SCAN", "program": "our DFT code", "energy_above_hull_meV_per_atom": 43, "magnetic_order": "none"}, "notes_on_the_results": {"notes": ["The remaining notes are on the crystal's structure and ground state.", "Another structure of this formula, one built by analogy with a form of Y₂MgNi₂, in space group P4/mbm, lies 20 meV per atom below the crystal."]}, "run_times": {"this_property": ["Our DFT code, r²SCAN single point with Bader charges (5 atoms, 1,152 k-points): 21 s on 4 vCPUs (Intel Xeon)."]}}